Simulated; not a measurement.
{"formula": "Y2Cu2O5", "space_group": "Pnma", "property": "relaxed structure and formation energy", "method": {"name": "r²SCAN", "program": "dft", "known_error": "On oxides and halides in our tests, it missed measured formation enthalpies by 0.07 eV per atom and volumes by 1% on average. Its competing phases and elements may have used one too. Put on one zero, their energies agreed within 0.13 meV per atom in nine of ten, but about one magnetic run in fifty ended in another state."}, "notes": ["A learned potential took the relaxation's first steps, and DFT finished it. No distortion of lower symmetry was looked for, except any that an order of spins or orbitals brings, so the crystal may be unstable against one.", "The hull is built from a list of measured and predicted phases of these elements, in the same method. Most of those were relaxed by a learned potential and then loosely by DFT, which in a few left the potential's cell as it was.", "In our tests the cohesive energies of 22 transition metals missed by 0.4 eV per atom on average, and a compound carries its elements' errors in proportion.", "A label such as Cu1 counts that element's sites, in the structure's order.", "The formation energy is relative to hcp Y (ferromagnetic in r²SCAN, unlike the real metal; the moments lower that metal by about 40 meV per Y atom), fcc Cu and O₂ molecules.", "A real form can lie above another if it is made at high pressure or temperature. DFT can also misrank two forms, as r²SCAN puts rutile above anatase, and hcp Co above bcc.", "Its gap is called direct or indirect in the zone of the magnetic cell, which is twice as large as the crystal's primitive cell and folds its bands.", "r²SCAN can choose the wrong magnetic order, or give one to a crystal that really has none."], "caution": "Some of these results are doubtful; see the notes after them.", "values": {"formation_energy_eV_per_atom": -2.447, "energy_above_hull_meV_per_atom": 47, "cohesive_energy_eV_per_atom": 5.81, "band_gap_eV": 0.76, "gap_is_direct": false, "least_direct_gap_eV": 0.79, "density_g_per_cm3": 5.17, "volume_Å3_per_atom": 13.73, "magnetic_order": "antiferromagnetic", "kind_of_order_is_decided_in_this_method": true, "net_moment_μB_per_formula_unit": 0.0, "dimensions_of_bonding": 3, "is_polar": false, "nearest_neighbours_Å": {"Cu–O": 1.83, "Y–O": 2.26}, "neighbours": {"Y": "7 O at 2.26 to 2.55 Å", "Cu1": "3 O (2 at 1.83 and 1 at 1.95 Å) [CuO₃, flat, with angles of 97 and 166°]", "Cu2": "4 O (2 at 1.84, 1 at 2.00 and 1 at 2.01 Å) [CuO₄, with angles of 94, 95, 130 and 160°]", "O1": "3 Cu (1 at 1.95, 1 at 2.00 and 1 at 2.01 Å) and 2 Y at 2.55 Å", "O2": "1 Cu at 1.83 Å and 3 Y (1 at 2.31, 1 at 2.34 and 1 at 2.37 Å)", "O3": "1 Cu at 1.84 Å and 3 Y (2 at 2.26 and 1 at 2.27 Å)"}, "shortest_distances_of_other_pairs_Å": {"Y–Cu": 3.22, "Cu–Cu": 3.36, "Y–Y": 3.56}, "lowest_mixture_of_other_formulas": [{"formula": "Y2O3", "space_group": "Ia-3", "share_of_atoms": 0.556, "formation_energy_eV_per_atom": -3.871, "structure_is_from": "the Materials Project"}, {"formula": "CuO", "space_group": "C2/c", "share_of_atoms": 0.444, "formation_energy_eV_per_atom": -0.771, "structure_is_from": "the Materials Project"}], "energy_above_that_mixture_meV_per_atom": 47}, "measured": ["Measured at an unlisted temperature: a = 6.187 Å, b = 11.207 Å and c = 7.148 Å (Garlea et al., Solid State Sciences 8, 457, 2006; COD 1528509). The relaxed volume is 0.2% smaller. In the measured cell, the relaxed fractional coordinates put every atom within 0.04 Å of its measured place.", "Measured on Y2Cu2O5 (Pna21): formation enthalpy -2210 kJ/mol (powder, 298.15 K).", "Measured on Y2Cu2O5 (Pna21): formation enthalpy -2210 kJ/mol, or -2.545 eV/atom (powder, 298.15 K).", "Measured: volume 13.77 Å³/atom (diffraction)."], "structure": {"cell": {"a": 6.199, "b": 11.181, "c": 7.133}, "sites": [["Y", "8d", 0.2483, 0.0223, 0.1201], ["Cu", "4c", 0.4096, 0.25, 0.881], ["Cu", "4c", 0.4301, 0.25, 0.3521], ["O", "4c", 0.251, 0.25, 0.1174], ["O", "8d", 0.0683, 0.5874, 0.3568], ["O", "8d", 0.0983, 0.588, 0.8882]], "relaxed_in": "r²SCAN", "before_relaxation": {"source": "a measured one from the Crystallography Open Database", "space_group": "Pnma", "cell": {"a": 6.187, "b": 11.207, "c": 7.148}, "sites": [["Y", "8d", 0.2464, 0.023, 0.1185], ["Cu", "4c", 0.4064, 0.25, 0.8798], ["Cu", "4c", 0.4239, 0.25, 0.351], ["O", "4c", 0.2539, 0.25, 0.1146], ["O", "8d", 0.0681, 0.5876, 0.356], ["O", "8d", 0.1036, 0.5878, 0.8912]]}}, "notes_on_the_results": {"notes": ["Through its 7 O, Y shares edges with 6 Y and 3 Cu, and corners with 1 Y and 3 Cu. Through its 3 O, Cu1 shares edges with 2 Y, and corners with 4 Y and 2 Cu (Cu–O–Cu 116 to 126°). Through its 4 O, Cu2 shares edges with 4 Y, and corners with 2 Y and 4 Cu (Cu–O–Cu 116 to 126°).", "Another structure of this formula, a measured one (COD 1539599) in space group Pna2_1, lies 16 meV per atom below the crystal. That structure has a formation energy of −2.462 eV per atom and 13.1 Å³ per atom, and is listed with 36 atoms in its primitive cell. On its own mesh of k-points, that structure's gap is 1.5 eV in r²SCAN (a full calculation may find another magnetic order, and a gap that differs by about 1 eV).", "The relaxed crystal is itself among the listed phases, one from the Materials Project, and the Materials Project or the COD lists a sample in its space group.", "Without a U, the gap in r²SCAN of a compound with moments on an open d shell can be several times too narrow."]}, "run_times": {"relaxation_and_ground_state": ["The learned potential PET-MAD, first guess at the structure, which DFT may not use (36 atoms): 13 s on 4 vCPUs (AMD EPYC).", "r²SCAN single point, 59 runs: from 11 s (36 atoms, 72 k-points, light settings) to 70 s (36 atoms, 80 k-points, spin-polarised) on 16 vCPUs, summing to 41 min.", "r²SCAN relaxation, 4 runs (spin-polarised): from 30 s (36 atoms, 36 k-points, 5 steps) to 63 s (36 atoms, 72 k-points, 7 steps) on 16 vCPUs (AMD EPYC), summing to 3.1 min.", "r²SCAN single point with band energies, 3 runs (72 atoms, 40 k-points, spin-polarised): from 97 s (bands at 15 k-points) to 3.2 min (bands at 74 k-points) on 16 vCPUs (AMD EPYC), summing to 6.9 min.", "Together these used 14 vCPU-hours."]}}